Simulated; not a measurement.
{"formula": "RhSbSe", "space_group": "P2_13", "property": "orbital make-up of the electronic states", "method": {"name": "r²SCAN, with Löwdin's projections of the states", "program": "our DFT code", "known_error": "In our tests on 61 crystals, our DFT code and VASP agreed within 0.05 eV on a centre and 1 point on a share nine times in ten, but another choice of orbitals often changes a share by 10 to 60% of itself, and typically moves a centre by 0.1 eV, or by 0.3 for an early metal's d and 0.7 for a metal's p."}, "notes": ["Our DFT code projects the states on free atoms' orbitals, made orthogonal by Löwdin's method, and our own script averages over energy, so counts and shares are approximate.", "A shell's centre is the mean energy of the middle 80% of its filled states, over all its element's atoms, and its marks are the means around their 10% and 90% points. Its count includes its share of the bonds, so a formally empty shell has one too.", "Energies are from the valence-band top, and states are counted down to −12 eV, or −17 for Sb 5s, Sb 5p and Se 4p. A shell may have gaps between its marks, so its centre is a mean and needn't be a level. Weight in a distant band can pull a mark far out, and the centre too.", "The shares of the highest filled and the lowest empty state are means over any states that are degenerate with them. Those within 0.3 eV can differ, since a flatter band nearby can outweigh that state.", "The rest of the states lies in shells that aren't named, such as most elements' outer s, or in no orbital, as between the atoms. Most metals' empty p shells aren't projected on, so their neighbours' counts and shares take in part of that weight.", "These states are calculated without spin–orbit coupling, which would split Sb 5p and Se 4p."], "caution": "The crystal's structure or ground state is in some doubt; see the notes after the results.", "structure": {"cell": {"a": 6.224}, "sites": [["Rh", "4a", 0.2539, 0.2539, 0.2539], ["Sb", "4a", 0.6271, 0.6271, 0.6271], ["Se", "4a", 0.8713, 0.8713, 0.8713]], "relaxed_in": "r²SCAN", "starting_structure": "a calculated one from the Materials Project"}, "values": {"filled_shells": {"Rh 4d": {"electrons_per_atom": 8.3, "centre_eV": -2.35, "lower_mark_eV": -4.7, "upper_mark_eV": -1.0}, "Sb 5s": {"electrons_per_atom": 1.7, "centre_eV": -9.11, "lower_mark_eV": -10.8, "upper_mark_eV": -4.9}, "Sb 5p": {"electrons_per_atom": 3.0, "centre_eV": -3.11, "lower_mark_eV": -7.0, "upper_mark_eV": -0.7}, "Se 4p": {"electrons_per_atom": 4.4, "centre_eV": -3.59, "lower_mark_eV": -6.2, "upper_mark_eV": -0.8}}, "shares_within_0.3_eV_of_the_valence_band_top_percent": {"Se 4p": 39, "Sb 5p": 33, "Rh 4d": 21, "Sb 5s": 1, "the rest": 6}, "shares_within_0.3_eV_of_the_conduction_band_bottom_percent": {"Rh 4d": 51, "Se 4p": 17, "Sb 5p": 14, "Sb 5s": 10, "the rest": 8}, "shares_of_the_highest_filled_state_percent": {"Se 4p": 43, "Sb 5p": 35, "Rh 4d": 16, "the rest": 5}, "shares_of_the_lowest_empty_state_percent": {"Rh 4d": 60, "Se 4p": 15, "Sb 5s": 10, "Sb 5p": 8, "the rest": 7}}, "ground_state": {"method": "r²SCAN", "program": "our DFT code", "energy_above_hull_meV_per_atom": 0, "magnetic_order": "none"}, "notes_on_the_results": {"notes": ["The remaining notes are on the crystal's structure and ground state.", "Without spin–orbit coupling, a narrow gap in r²SCAN of a compound of Sb, Te, Hg or Tl can be too wide as well as too narrow."]}, "run_times": {"this_property": ["Our DFT code, r²SCAN single point with density of states (12 atoms, 5×5×5 k-mesh, 9×9×9 k-mesh for the density of states): 22 s on 16 vCPUs (Intel Xeon)."]}}